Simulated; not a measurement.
{"formula": "VCu2Au3", "space_group": "P4/mmm", "property": "Mössbauer parameters", "of": {"nucleus": "197Au"}, "method": {"name": "r²SCAN", "program": "dft", "known_error": "Those of linear gold(I) were 11 to 38% too small, and those of square-planar gold(III) up to 1.9 mm/s off, most of all where the measured one is near zero. These runs use the DFT code's usual PAW data, as the ground state did."}, "notes": ["The hyperfine field rests on the calculated magnetic order, leaves out its orbital and dipolar parts, which can be as large, and isn't given as a value. It has hardly been tested at this nucleus, and may be several times off.", "Spin–orbit coupling is left out, which can move the gradients at and beside Au. In our tests it moved some heavy elements' by next to nothing, and Bi's in Bi₂Se₃ by over half.", "The gradients are those of the magnetic state, whose order, uneven filling of the orbitals or slight distortion can give a site a gradient or an asymmetry that the structure's symmetry forbids.", "The line was fitted to shifts from −1.47 to +2.45 mm/s, so one outside that range may be further off.", "The remaining notes are on the crystal's structure and ground state.", "r²SCAN can give a metal moments that are too large, or that the real one lacks, and can choose the wrong order."], "caution": "Some of these results are doubtful; see the notes after them.", "values": {"sites": {"Au1": {"isomer_shift_mm_per_s": null, "quadrupole_splitting_mm_per_s": 0.13, "Vzz_1e21_V_per_m2": 1.24, "asymmetry": 0, "Vzz_axis": "along c", "contact_hyperfine_field_T": null}, "Au2": {"isomer_shift_mm_per_s": null, "quadrupole_splitting_mm_per_s": -0.14, "Vzz_1e21_V_per_m2": -1.33, "asymmetry": 0, "Vzz_axis": "along c", "contact_hyperfine_field_T": null}}}, "structure": {"cell": {"a": 2.941, "c": 10.442}, "sites": [["V", "1a", 0, 0, 0], ["Cu", "2g", 0, 0, 0.3411], ["Au", "1d", 0.5, 0.5, 0.5], ["Au", "2h", 0.5, 0.5, 0.1785]], "relaxed_in": "r²SCAN", "starting_structure": "a calculated one from the Alexandria database"}, "ground_state": {"method": "r²SCAN", "program": "dft", "energy_above_hull_meV_per_atom": 22, "magnetic_order": "antiferromagnetic"}, "notes_on_the_results": {"notes": ["The parameters are for atoms at rest. Velocities are for the γ ray of 77.3 keV. The splitting has the sign of eQVzz, for the ground level's tabulated quadrupole moment Q of +547 mb (Stone, IAEA, INDC(NDS)-0833, 2021). A site's number counts its element's sites in the structure's order.", "At Au1 the isomer shift comes out as +1.40 mm/s.", "At Au1, a coarser mesh of k-points changes the quadrupole splitting by 0.02 mm/s.", "At Au1 the calculation gives a contact hyperfine field of zero.", "At Au2 the isomer shift comes out as +3.29 mm/s.", "At Au2, a coarser mesh of k-points changes the quadrupole splitting by 0.01 mm/s.", "At Au2 the calculation gives a contact hyperfine field of zero.", "By Löwdin's projections in the DFT code, Au1's d orbitals hold 9.77 electrons, and dxy + dx²−y² − (dxz + dyz)/2 − dz² is −0.01, with z along the axis of Vzz; Au2's d orbitals hold 9.68 electrons, and dxy + dx²−y² − (dxz + dyz)/2 − dz² is +0.01, with z along the axis of Vzz. These counts move charge from anions to cations, so they compare only between sites with like neighbours, and to about 0.03 electron. A positive imbalance makes Vzz more positive, but uneven p orbitals, which aren't counted, often outweigh it.", "The isomer shift is against a source in Pt, from the density at the nucleus by a straight line that is fitted to the measured shifts of 12 sites. It misses those by nearly a fifth of their range, so the shift isn't given as a value.", "The remaining notes are on the crystal's structure and ground state.", "The crystal's relaxation moved far from the starting structure."]}, "run_times": {"this_property": ["r²SCAN single point with electric field gradients (12 atoms, 1,125 k-points, spin-polarised): 47 s on 16 vCPUs (Intel Xeon).", "r²SCAN single point with electric field gradients on a coarser k-mesh as a check (12 atoms, 576 k-points, spin-polarised): 60 s on 4 vCPUs (Intel Xeon).", "r²SCAN single point (12 atoms, 576 k-points, spin-polarised): 47 s on 16 vCPUs (Intel Xeon).", "Together these used 29 vCPU-minutes."]}}